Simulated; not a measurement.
{"formula": "SrAgGa2", "space_group": "Cmcm", "property": "orbital make-up of the electronic states", "method": {"name": "r²SCAN, with Löwdin's projections of the states", "program": "our DFT code", "known_error": "In our tests on 61 crystals, our DFT code and VASP agreed within 0.05 eV on a centre and 1 point on a share nine times in ten, but another choice of orbitals often changes a share by 10 to 60% of itself, and typically moves a centre by 0.1 eV, or by 0.3 for an early metal's d and 0.7 for a metal's p."}, "notes": ["Our DFT code projects the states on free atoms' orbitals, made orthogonal by Löwdin's method, and our own script averages over energy, so counts and shares are approximate.", "A shell's centre is the mean energy of the middle 80% of its filled states, over all its element's atoms, and its marks are the means around their 10% and 90% points. Its count includes its share of the bonds, so a formally empty shell has one too.", "Energies are from the Fermi level, and states are counted down to −12 eV, or −17 for Ga 4s and Ga 4p. A shell may have gaps between its marks, so its centre is a mean and needn't be a level. Weight in a distant band can pull a mark far out, and the centre too.", "Densities of states are of both spins, and are converged to about 5%, except beside narrow peaks and in dips. Those at the Fermi level are averaged over about 0.1 eV, so beside a steep edge they take in its tail.", "The rest of the states lies in shells that aren't named, such as most elements' outer s, or in no orbital, as between the atoms. Most metals' empty p shells aren't projected on, so their neighbours' counts and shares take in part of that weight.", "The empty d shell of Sr is projected on for the shares, and not for the counts.", "The d shell of Sr is wide enough to take in part of the neighbours' states, so its weight at the Fermi level can be too high."], "values": {"filled_shells": {"Ag 4d": {"electrons_per_atom": 9.8, "centre_eV": -5.02, "lower_mark_eV": -5.6, "upper_mark_eV": -4.3}, "Ga 4s": {"electrons_per_atom": 1.3, "centre_eV": -6.14, "lower_mark_eV": -8.5, "upper_mark_eV": -2.0}, "Ga 4p": {"electrons_per_atom": 2.5, "centre_eV": -2.35, "lower_mark_eV": -6.3, "upper_mark_eV": -0.4}}, "states_at_the_fermi_level_per_eV_per_atom": 0.34, "mean_states_per_eV_per_atom_in_ranges_from_the_fermi_level": {"−1.5 to 0 eV": 0.5, "−0.3 to 0 eV": 0.42, "0 to 0.3 eV": 0.28, "0 to 1.5 eV": 0.35}, "shares_at_the_fermi_level_percent": {"Ga 4p": 57, "Sr 4d": 26, "Ga 4s": 6, "Ag 4d": 4, "the rest": 7}, "states_at_the_fermi_level_per_eV_per_atom_of_its_element": {"Sr 4d": 0.35, "Ag 4d": 0.049, "Ga 4s": 0.044, "Ga 4p": 0.39}}, "structure": {"cell": {"a": 4.743, "b": 10.693, "c": 6.933}, "sites": [["Sr", "4c", 0, 0.1001, 0.25], ["Ag", "4c", 0, 0.8022, 0.25], ["Ga", "8f", 0, 0.3833, 0.0648]], "relaxed_in": "r²SCAN", "starting_structure": "a calculated one from the Alexandria database"}, "ground_state": {"method": "r²SCAN", "program": "our DFT code", "energy_above_hull_meV_per_atom": 72, "magnetic_order": "none"}, "notes_on_the_results": {"notes": ["Within 1.5 eV of the Fermi level the density of states, per eV and atom and averaged over about 0.1 eV, is highest (0.69) at −1.00 eV. It stays above half of that from −1.43 to −0.03 eV. Within 1.5 eV of the Fermi level it is lowest (0.24) at +0.35 eV."]}, "run_times": {"this_property": ["Our DFT code, r²SCAN single point with density of states, 2 runs (8 atoms, 320 k-points, 2,250-point k-mesh for the density of states): 24 to 25 s each on 16 vCPUs (AMD EPYC).", "Of these, the runs added for the analysis of the shells (methods run: r²SCAN) used 6.4 vCPU-minutes.", "Of these, the runs added for the analysis of the Fermi level (methods run: r²SCAN) used 6.7 vCPU-minutes.", "A calculation may also rest on runs that weren't added for it."]}}